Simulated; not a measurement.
{"formula": "Tl2Mg2US6", "space_group": "C2/m", "property": "band gap", "method": {"name": "HSE06, without phonons or spin–orbit coupling, but for the values that name the coupling", "program": "dft", "known_error": "In our three tests on gaps that end in an empty f level, HSE06 without spin–orbit coupling lay 0 to 1.1 eV above the measured optical gap."}, "notes": ["The change that spin–orbit coupling makes to the gap is from HSE06 made self-consistent with it.", "Coordinates of k are in the reciprocal axes of the conventional cell."], "structure": {"cell": {"a": 6.452, "b": 11.254, "c": 7.817, "beta": 106.53}, "sites": [["Tl", "4g", 0, 0.1682, 0], ["Mg", "4h", 0, 0.3314, 0.5], ["U", "2c", 0, 0, 0.5], ["S", "4i", 0.2608, 0, 0.3068], ["S", "8j", 0.229, 0.1625, 0.6924]], "relaxed_in": "r²SCAN+rVV10", "starting_structure": "a calculated one from the Alexandria database"}, "values": {"band_gap_eV": 2.13, "gap_type": "direct", "valence_top_at": "zone-boundary point k = (0, 1, 0.5)", "conduction_bottom_at": "zone-boundary point k = (0, 1, 0.5)", "least_direct_gap_eV": 2.13, "band_gap_with_spin_orbit_eV": 1.97, "least_direct_gap_with_spin_orbit_eV": 1.97}, "ground_state": {"method": "r²SCAN+rVV10", "program": "dft", "energy_above_hull_meV_per_atom": 46, "band_gap_eV": 1.11, "band_gap_with_spin_orbit_eV": 0.94, "magnetic_order": "none"}, "run_times": {"this_property": ["HSE06 single point with band energies, 2 runs (11 atoms): 25 s (18 k-points, bands at 2 k-points) and 2.8 min (80 k-points, bands at 5 k-points) on 16 vCPUs.", "HSE06+SOC single point with band energies (11 atoms, 18 k-points, bands at 2 k-points): 2.3 min on 16 vCPUs (AMD EPYC).", "Together these used 87 vCPU-minutes."]}}